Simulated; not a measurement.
{"formula": "CrFeSi", "space_group": "Cmmm", "property": "band gap", "method": {"name": "HSE06, without phonons or spin–orbit coupling", "program": "dft", "known_error": "In our tests HSE06 closed several narrow gaps, of up to 0.3 eV, and an optical one of 0.75 eV. A zero can also be false where the real crystal has a lower symmetry."}, "notes": ["The remaining notes are on the crystal's structure and ground state.", "r²SCAN puts the magnetic metals Cr, Fe and Co too low in energy beside many of their compounds, so one that has been made can seem unstable, most of all where that element is among its competing phases.", "r²SCAN can give a metal moments that are too large, or that the real one lacks, and can choose the wrong order."], "caution": "Some of these results are doubtful; see the notes after them.", "values": {"band_gap_eV": 0.0}, "structure": {"cell": {"a": 3.822, "b": 12.009, "c": 2.88}, "sites": [["Cr", "2a", 0, 0, 0], ["Cr", "2c", 0.5, 0, 0.5], ["Fe", "4i", 0, 0.3294, 0], ["Si", "4j", 0, 0.169, 0.5]], "relaxed_in": "r²SCAN", "starting_structure": "a calculated one from the Alexandria database"}, "ground_state": {"method": "r²SCAN", "program": "dft", "energy_above_hull_meV_per_atom": 106, "band_gap_eV": 0.0, "magnetic_order": "antiferromagnetic"}, "notes_on_the_results": {"notes": ["The moments change markedly in HSE06: one on Fe is 2.10 μB, against 0.90 μB in r²SCAN.", "In a metal a hybrid usually overstates the moments of d electrons, so the larger moment needn't be the right one."]}, "run_times": {"this_property": ["HSE06 single point with band energies (12 atoms, 144 k-points, bands at 9 k-points, spin-polarised): 46 s on 16 vCPUs (AMD EPYC).", "HSE06 single point (12 atoms, 144 k-points, spin-polarised): 30 s on 16 vCPUs (AMD EPYC).", "Together these used 20 vCPU-minutes."]}}